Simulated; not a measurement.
{"formula": "Ti3InN", "space_group": "Cmcm", "property": "plasma frequency and Fermi velocity", "method": {"name": "r²SCAN", "program": "The DFT code and BoltzTraP2 26.3.1", "known_error": "In our tests on 28 metals, its plasma frequencies missed the measured ones by 13% in the median and were mostly too high, most of all in the magnets Fe and FeSn, at 1.7 and 2.6 times the measured."}, "notes": ["BoltzTraP2 interpolated the bands from 264 irreducible k-points. The sums over the Fermi surface are at 300 K, without spin–orbit coupling. The plasma frequency is Drude's, unscreened. All electrons are taken to have one mean free path λ, which isn't calculated. Correlations that make electrons heavier are left out."], "structure": {"cell": {"a": 3.098, "b": 11.34, "c": 8.536}, "sites": [["Ti", "4c", 0, 0.0271, 0.25], ["Ti", "8f", 0, 0.3843, 0.0333], ["In", "4c", 0, 0.7453, 0.25], ["N", "4a", 0, 0, 0]], "relaxed_in": "r²SCAN", "starting_structure": "a calculated one from the Open Quantum Materials Database"}, "values": {"plasma_frequency_eV": 3.11, "rms_fermi_velocity_1e5_m_per_s": 2.9, "resistivity_times_mean_free_path_1e-16_ohm_m2": 15.4, "lowest_plasma_frequency_eV": 2.27, "highest_plasma_frequency_eV": 4.15, "resistivity_times_mean_free_path_along_best_axis_1e-16_ohm_m2": 8.68, "resistivity_times_mean_free_path_along_worst_axis_1e-16_ohm_m2": 27.2}, "ground_state": {"method": "r²SCAN", "program": "dft", "energy_above_hull_meV_per_atom": 0, "magnetic_order": "none"}, "notes_on_the_results": {"notes": ["The plasma frequency is 4.15 eV along a, 2.59 along c and 2.27 along b, with a root mean square of 3.11.", "The resistivity times λ is 8.68 × 10⁻¹⁶ Ω m² along a, 23.1 along c and 27.2 along b, with a harmonic mean of 15.4."]}, "run_times": {"this_property": ["r²SCAN single point with band energies, 3 runs (10 atoms, 320 k-points): from 8 s (bands at 106 k-points) to 12 s (bands at 320 k-points) on 16 vCPUs (AMD EPYC), summing to 31 s.", "BoltzTraP2, band interpolation and Boltzmann transport, 2 runs (10 atoms, 8 bands): 3 s (106 irreducible k-points) and 3 s (264 irreducible k-points) on 4 vCPUs (AMD EPYC).", "Together these used 8.7 vCPU-minutes."]}}